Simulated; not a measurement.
{"formula": "Hg4PaI5", "space_group": "I4/m", "property": "electric field gradients and quadrupole couplings", "method": {"name": "r²SCAN+rVV10", "program": "dft", "known_error": "These runs use's own PAW data, which differ from the ground state's."}, "notes": ["The gradients are for atoms at rest. Vzz is the tensor's principal value of largest size. A coupling is the size of eQVzz/h, for the isotope's tabulated quadrupole moment Q (Stone, IAEA, INDC(NDS)-0833, 2021). A site's number counts its element's sites in the structure's order.", "Spin–orbit coupling is left out, which can move the gradients at and beside Hg, Pa and I. In our tests it moved some heavy elements' by next to nothing, and Bi's in Bi₂Se₃ by over half.", "We haven't compared a gradient at Hg with measurement, so the known error doesn't cover it.", "The remaining notes are on the crystal's structure and ground state.", "Few compounds of Pa have been made, so a missing competing phase is likelier than usual.", "Where empty 5f levels set the gap, that in r²SCAN+rVV10 can be far narrower than a hybrid functional's, and we haven't tested it against measurement.", "With spin–orbit coupling a gap in r²SCAN+rVV10 is usually too narrow, so it needn't be nearer the real one than the gap without."], "caution": "The crystal's structure or ground state is in some doubt; see the notes after the results.", "structure": {"cell": {"a": 11.486, "c": 6.068}, "sites": [["Hg", "8h", 0.1276, 0.4583, 0], ["Pa", "2a", 0, 0, 0], ["I", "2b", 0, 0, 0.5], ["I", "8h", 0.1393, 0.7905, 0]], "relaxed_in": "r²SCAN+rVV10", "starting_structure": "a calculated one from the Alexandria database"}, "values": {"sites": {"Hg": {"Vzz_1e21_V_per_m2": -6.44, "asymmetry": 0.44, "Vzz_axis": "at right angles to c (towards a neighbouring Hg)", "isotope": "201Hg", "quadrupole_coupling_size_MHz": 60.3, "highest_NQR_line_MHz": 31.1}, "Pa": {"Vzz_1e21_V_per_m2": null}, "I1": {"Vzz_1e21_V_per_m2": 26.2, "asymmetry": 0.0, "isotope": "127I", "quadrupole_coupling_size_MHz": 436, "highest_NQR_line_MHz": 131}, "I2": {"Vzz_1e21_V_per_m2": -8.06, "asymmetry": 0.71, "isotope": "127I", "quadrupole_coupling_size_MHz": 134, "highest_NQR_line_MHz": 37.2}}}, "ground_state": {"method": "r²SCAN+rVV10", "program": "dft", "energy_above_hull_meV_per_atom": 131, "magnetic_order": "none"}, "notes_on_the_results": {"notes": ["In 10²¹ V/m², Vzz comes out as +37.5 (asymmetry 0.00) at Pa. That isn't given as a value, since the f shell may be partly filled, and this calculation can't be relied on for which of its orbitals are filled.", "The remaining notes are on the crystal's structure and ground state.", "The crystal's relaxation moved far from the starting structure."]}, "run_times": {"this_property": ["r²SCAN+rVV10 single point with electric field gradients (10 atoms, 96 k-points): 24 s on 4 vCPUs (Intel Xeon)."]}}